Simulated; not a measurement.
{"formula": "TlAsO4", "space_group": "Cmcm", "property": "relaxed structure and formation energy", "method": {"name": "r²SCAN", "program": "our DFT code", "known_error": "On oxides and halides in our tests, it missed measured formation enthalpies by 0.07 eV per atom and volumes by 1% on average. Its competing phases and elements may have used any of our builds. Put on one zero, their energies agreed within 0.13 meV per atom in nine of ten, but about one magnetic run in fifty ended in another state."}, "notes": ["A learned potential took the relaxation's first steps, and DFT finished it. No distortion of lower symmetry was looked for, except any that an order of spins or orbitals brings, so the crystal may be unstable against one.", "The values with spin–orbit coupling rest on a further run, with no atom moved. All the others leave it out. In our tests on six compounds, our DFT code and VASP differed by 0.01 eV per atom on average in the coupling's effect on the formation energy.", "The hull is built from a list of measured and predicted phases of these elements, in the same method. Most of those were relaxed by a learned potential and then loosely by DFT, which in a few left the potential's cell as it was.", "Without spin–orbit coupling, which lowers free atoms of Tl, Pb, Bi and Po, the cohesive energy is too high.", "A label such as O1 counts that element's sites, in the structure's order.", "The formation energy is relative to hcp Tl, black As (not its usual form) and O₂ molecules.", "The gap in r²SCAN is typically 20 to 30% too narrow, by our tests."], "values": {"formation_energy_eV_per_atom": -1.122, "energy_above_hull_meV_per_atom": 0, "cohesive_energy_eV_per_atom": 3.84, "band_gap_eV": 1.11, "gap_is_direct": false, "least_direct_gap_eV": 1.33, "density_g_per_cm3": 6.74, "volume_Å3_per_atom": 14.1, "magnetic_order": "none", "formation_energy_with_spin_orbit_eV_per_atom": -1.102, "band_gap_with_spin_orbit_eV": 1.12, "least_direct_gap_with_spin_orbit_eV": 1.35, "dimensions_of_bonding": 3, "is_polar": false, "nearest_neighbours_Å": {"As–O": 1.68, "Tl–O": 2.15}, "neighbours": {"Tl": "6 O (2 at 2.15 and 4 at 2.33 Å) [TlO₆ octahedron, angles 77 to 103°]", "As": "4 O (2 at 1.68 and 2 at 1.71 Å) [AsO₄ tetrahedron, angles 106 to 122°]", "O1": "1 As at 1.68 Å and 1 Tl at 2.15 Å (As–O–Tl 128°)", "O2": "1 As at 1.71 Å and 2 Tl at 2.33 Å"}, "shortest_distances_of_other_pairs_Å": {"Tl–Tl": 3.63}, "lowest_mixture_of_other_formulas": [{"formula": "Tl2As2O7", "space_group": "P-1", "share_of_atoms": 0.917, "formation_energy_eV_per_atom": -1.196, "structure_is_by_analogy": true}, {"formula": "O2", "space_group": "C2/m", "share_of_atoms": 0.083, "formation_energy_eV_per_atom": -0.028, "structure_is_from": "the Materials Project"}], "energy_above_that_mixture_meV_per_atom": -23}, "structure": {"cell": {"a": 5.707, "b": 8.176, "c": 7.25}, "sites": [["Tl", "4a", 0, 0, 0], ["As", "4c", 0, 0.359, 0.25], ["O", "8f", 0, 0.2591, 0.0478], ["O", "8g", 0.2454, 0.4792, 0.25]], "relaxed_in": "r²SCAN", "before_relaxation": {"source": "a calculated one from the Open Quantum Materials Database", "space_group": "Cmcm", "cell": {"a": 5.718, "b": 8.097, "c": 7.246}, "sites": [["Tl", "4a", 0, 0, 0], ["As", "4c", 0, 0.363, 0.25], ["O", "8f", 0, 0.2658, 0.0411], ["O", "8g", 0.2473, 0.4879, 0.25]]}}, "notes_on_the_results": {"notes": ["Through its 6 O, Tl shares edges with 2 Tl, and corners with 6 As. Through its 4 O, As shares corners with 6 Tl.", "Another structure of this formula, one from the Materials Project in space group I4_1/a, is level with the crystal, and its volume is about 17% smaller.", "Another structure of this formula, one from the Materials Project in space group Pbcn, lies 32 meV per atom above the crystal.", "The relaxed crystal is itself among the listed phases, one built by analogy with a form of TlPO₄.", "No moments survive from a start with parallel spins.", "The band gap is indirect, from the zone-boundary point k = (0, 1, 0) to Γ. The least direct gap lies at Γ. Here k is in the reciprocal axes of the conventional cell."]}, "run_times": {"relaxation_and_ground_state": ["The learned potential PET-MAD, first guess at the structure, which DFT may not use (12 atoms): 13 s on 4 vCPUs (Intel Xeon).", "Our DFT code, r²SCAN single point, 3 runs (12 atoms): from 4 s (48 k-points) to 14 s (240 k-points) on 4 vCPUs, summing to 25 s.", "Our DFT code, r²SCAN relaxation (12 atoms, 60 k-points, 6 steps): 12 s on 4 vCPUs (AMD EPYC).", "Our DFT code, r²SCAN single point with band energies, 2 runs (12 atoms, 60 k-points): 5 s (bands at 8 k-points) and 13 s (bands at 91 k-points) on 4 vCPUs (AMD EPYC).", "Our DFT code, r²SCAN+SOC single point with band energies (12 atoms, 48 k-points, bands at 12 k-points): 4 s on 16 vCPUs (AMD EPYC).", "Together these used 5.6 vCPU-minutes."]}}